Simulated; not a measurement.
{"formula": "PuIr4B4", "space_group": "P4_2/n", "property": "magnetic ground state among collinear orders", "method": {"name": "r²SCAN", "program": "dft", "known_error": "On compounds of Ce, Yb and the actinides in our tests, it told rightly whether a magnet has a net moment or is an antiferromagnet in 29 of 41, and gave moments to 30 of 43 that have no magnetic order."}, "notes": ["The moments are spins alone, and a site's is that within a sphere whose radius is about 0.4 of its atom's shortest bond.", "The values with spin–orbit coupling rest on a further run, with no atom moved and the spins started along c. All the others leave it out. A small change in an actinide's spin doesn't show that the coupling matters little.", "A partly filled 5f shell has several states in r²SCAN, and a calculation can end in one that is up to 0.1 eV per atom above the lowest, with another gap and another ranking of the magnetic orders. In our tests, r²SCAN's volumes for metals with moments on plutonium ran from 6% too small to 10% too large.", "The moments on plutonium are the spins alone, without the orbital moment, which opposes the spin and is usually as large or larger. The real moments on plutonium, and their order, may be quite different, and in many such metals they vanish. With five 5f electrons plutonium's real moment is about 1 μB at most, and with six it is zero, so a larger spin here doesn't mean a larger real moment.", "DFT can miss strong correlation in the 5f bands of plutonium, so the real states at the Fermi level may be quite different.", "r²SCAN can give a metal moments that are too large, or that the real one lacks, and can choose the wrong order."], "caution": "Some of these results are doubtful; see the notes after them.", "values": {"magnetic_order": "antiferromagnetic", "kind_of_order_is_decided_in_this_method": true, "net_moment_μB_per_formula_unit": 0.0, "site_moments_μB": {"Pu": [4.8, -4.8]}, "with_spin_orbit": {"sizes_of_spin_moments_μB": {"Pu": 4.56}}, "without_it_on_the_same_k_points": {"sizes_of_spin_moments_μB": {"Pu": 4.8}}, "list_of_orders_from_another_structure_or_filling": [{"order": "the ground state's order (spins opposed in none of the Pu–Pu pairs at 3.95 Å and half at 5.76 Å)", "energy_meV_per_magnetic_atom": -61}, {"order": "spins opposed in all of the Pu–Pu pairs at 3.95 Å and half at 5.76 Å", "energy_meV_per_magnetic_atom": -60}, {"order": "spins opposed in none of the Pu–Pu pairs at 3.95 Å and all at 5.76 Å", "energy_meV_per_magnetic_atom": -13.2}, {"order": "parallel spins", "energy_meV_per_magnetic_atom": 0}]}, "structure": {"origin_choice": 2, "cell": {"a": 7.656, "c": 3.947}, "sites": [["Pu", "2a", 0.25, 0.25, 0.25], ["Ir", "8g", 0.0904, 0.6404, 0.1416], ["B", "8g", 0.0267, 0.9067, 0.1415]], "relaxed_in": "r²SCAN", "starting_structure": "a calculated one from the Materials Project"}, "ground_state": {"method": "r²SCAN", "program": "dft", "energy_above_hull_meV_per_atom": 0}, "notes_on_the_results": {"notes": ["By their coarse meshes of k-points, the list's energies can be several meV off.", "Spins are parallel out to 3.95 Å, and opposed in half of the Pu–Pu pairs at 5.76 Å and in all at 7.66 Å. The spins form alternating (110) layers, 5.4 Å apart.", "This is the lowest state found from six collinear starts. The list's distances and energies, per Pu, are from rougher runs with fewer k-points, on the structure to which parallel spins first relaxed. With the two compared states relaxed and with the full k-points, this state lies 5.1 meV per Pu below parallel spins. The list leaves out further states, from −1.1 up.", "Parallel spins gain 62 meV per Pu by a distortion that changes the crystal's symmetry, to which an opposed order led, and the comparison allows for that. Much of that gain may come from another filling of the f orbitals, and not from the atoms' moves.", "In its magnetic order, a distortion strains the crystal by up to 0.6% and shifts atoms by up to 0.06 Å, which is averaged out in the structure that is given.", "The list is from before parallel spins gained 62 meV per Pu, so its differences hold much of that gain, and aren't couplings of the spins.", "Spin–orbit coupling takes the ground state's density of states at the Fermi level from 0.28 to 0.37 per eV per atom."]}}